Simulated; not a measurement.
{"formula": "YbNiH3", "space_group": "Pm-3m", "property": "orbital make-up of the electronic states", "method": {"name": "r²SCAN, with Löwdin's projections of the states", "program": "our DFT code", "known_error": "In our tests on 61 crystals, our DFT code and VASP agreed within 0.05 eV on a centre and 1 point on a share nine times in ten, but another choice of orbitals often changes a share by 10 to 60% of itself, and typically moves a centre by 0.1 eV, or by 0.3 for an early metal's d and 0.7 for a metal's p."}, "notes": ["Our DFT code projects the states on free atoms' orbitals, made orthogonal by Löwdin's method, and our own script averages over energy, so counts and shares are approximate.", "A shell's centre is the mean energy of the middle 80% of its filled states, over all its element's atoms, and its marks are the means around their 10% and 90% points. Its count includes its share of the bonds, so a formally empty shell has one too.", "Energies are from the Fermi level, and states are counted down to −12 eV, or −17 for Yb 5d. A shell may have gaps between its marks, so its centre is a mean and needn't be a level. Weight in a distant band can pull a mark far out, and the centre too.", "Densities of states are of both spins, and are converged to about 5%, except beside narrow peaks and in dips. Those at the Fermi level are averaged over about 0.1 eV, so beside a steep edge they take in its tail.", "The rest of the states lies in shells that aren't named, such as most elements' outer s, or in no orbital, as between the atoms. Most metals' empty p shells aren't projected on, so their neighbours' counts and shares take in part of that weight.", "The d shell of Yb is wide enough to take in part of the neighbours' states, so its weight in the filled states and at the Fermi level can be too high.", "These states are calculated without spin–orbit coupling, which would split Yb 4f.", "The remaining notes are on the crystal's structure and ground state.", "r²SCAN binds trivalent Yb too weakly, by about 0.6 eV for each Yb atom beyond its usual error, and divalent YbCl₂ by 0.4, in our tests against measurement. It also puts Yb's filled 4f levels too high, which narrows the gap of a compound of divalent Yb or closes it."], "values": {"filled_shells": {"Yb 5d": {"electrons_per_atom": 1.9, "centre_eV": -5.33, "lower_mark_eV": -8.4, "upper_mark_eV": -0.9}, "Yb 4f": {"electrons_per_atom": 13.8, "centre_eV": -0.27, "lower_mark_eV": -0.4, "upper_mark_eV": -0.2}, "Ni 3d": {"electrons_per_atom": 8.9, "centre_eV": -2.31, "lower_mark_eV": -4.5, "upper_mark_eV": -1.1}, "H 1s": {"electrons_per_atom": 1.1, "centre_eV": -6.61, "lower_mark_eV": -8.9, "upper_mark_eV": -4.6}}, "states_at_the_fermi_level_per_eV_per_atom": 0.43, "mean_states_per_eV_per_atom_in_ranges_from_the_fermi_level": {"−1.5 to 0 eV": 2.07, "−0.3 to 0 eV": null, "0 to 0.3 eV": 0.22, "0 to 1.5 eV": 0.14}, "shares_at_the_fermi_level_percent": {"Yb 4f": 59, "Ni 3d": 20, "Yb 5d": 13, "H 1s": 6, "the rest": 3}, "states_at_the_fermi_level_per_eV_per_atom_of_its_element": {"Yb 5d": 0.28, "Yb 4f": 1.28, "Ni 3d": 0.43, "H 1s": 0.043}}, "structure": {"cell": {"a": 3.487}, "sites": [["Yb", "1a", 0, 0, 0], ["Ni", "1b", 0.5, 0.5, 0.5], ["H", "3c", 0, 0.5, 0.5]], "relaxed_in": "r²SCAN", "starting_structure": "a calculated one from the Materials Project"}, "ground_state": {"method": "r²SCAN", "program": "our DFT code", "energy_above_hull_meV_per_atom": 13, "magnetic_order": "none"}, "notes_on_the_results": {"notes": ["No value is given for the mean density of states from −0.3 to 0 eV, since the k-mesh may be too coarse for it.", "Within 1.5 eV of the Fermi level the density of states, per eV and atom and averaged over about 0.1 eV, is highest (11.93) at −0.25 eV. It stays above half of that from −0.38 to −0.18 eV. Within 1.5 eV of the Fermi level it is lowest (0.010) at +1.35 eV."]}, "run_times": {"this_property": ["Our DFT code, r²SCAN single point with density of states (5 atoms, 10×10×10 k-mesh, 19×19×19 k-mesh for the density of states): 11 s on 4 vCPUs (AMD EPYC)."]}}